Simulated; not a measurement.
{"formula": "Sr2Pb2GdCu3O8", "space_group": "P4/mmm", "property": "band gap", "method": {"name": "HSE06, without phonons or spin–orbit coupling", "program": "dft", "known_error": "In our tests on 44 magnetic insulators of 3d metals, HSE06 missed the measured gap, mostly an edge of absorption, by 0.7 eV on average, and was usually too wide."}, "notes": ["Whether the gap is direct is judged in the zone of the magnetic cell, which is twice as large as the crystal's primitive cell and folds its bands.", "Spin–orbit coupling, which is left out, may narrow this gap.", "In our tests on 186 insulators with lead, it took 0.3 eV off the gap in the median, and up to 1.4.", "HSE06 with spin–orbit coupling isn't set up here for magnets.", "The remaining notes are on the crystal's structure and ground state.", "r²SCAN binds monovalent Cu in oxides too weakly against divalent Cu and the metal, by about 0.1 eV for each Cu atom in our test against measurement. So it makes Cu₂O unstable against CuO and Cu, though the real one is stable.", "r²SCAN can choose the wrong magnetic order, or give one to a crystal that really has none."], "structure": {"cell": {"a": 3.816, "c": 15.814}, "sites": [["Sr", "2g", 0, 0, 0.2211], ["Pb", "2h", 0.5, 0.5, 0.3873], ["Gd", "1a", 0, 0, 0], ["Cu", "1b", 0, 0, 0.5], ["Cu", "2h", 0.5, 0.5, 0.1053], ["O", "2g", 0, 0, 0.3836], ["O", "2h", 0.5, 0.5, 0.2511], ["O", "4i", 0, 0.5, 0.0944]], "relaxed_in": "r²SCAN", "starting_structure": "a calculated one from the Materials Project"}, "values": {"band_gap_eV": 2.24, "gap_type": "direct", "least_direct_gap_eV": 2.24, "band_gap_with_spin_orbit_eV": null}, "ground_state": {"method": "r²SCAN", "program": "dft", "energy_above_hull_meV_per_atom": 11, "band_gap_eV": 0.48, "band_gap_with_spin_orbit_eV": 0.0, "magnetic_order": "antiferromagnetic"}, "run_times": {"this_property": ["HSE06 single point with band energies (32 atoms, 16 k-points, bands at 3 k-points, spin-polarised): 1.9 min on 16 vCPUs (AMD EPYC)."]}}